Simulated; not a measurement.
{"formula": "K2WO4", "space_group": "C2/m", "property": "orbital make-up of the electronic states", "method": {"name": "r²SCAN, with Löwdin's projections of the states", "program": "our DFT code", "known_error": "In our tests on 61 crystals, our DFT code and VASP agreed within 0.05 eV on a centre and 1 point on a share nine times in ten, but another choice of orbitals often changes a share by 10 to 60% of itself, and typically moves a centre by 0.1 eV, or by 0.3 for an early metal's d and 0.7 for a metal's p."}, "notes": ["Our DFT code projects the states on free atoms' orbitals, made orthogonal by Löwdin's method, and our own script averages over energy, so counts and shares are approximate.", "A shell's centre is the mean energy of the middle 80% of its filled states, over all its element's atoms, and its marks are the means around their 10% and 90% points. Its count includes its share of the bonds, so a formally empty shell has one too.", "What a shell has below the lowest energy that is counted, as in the 2s bands of N, O and F, is left out, so its count can be short.", "Energies are from the valence-band top, and states are counted down to −12 eV, or −17 for K 3p. A shell may have gaps between its marks, so its centre is a mean and needn't be a level. Weight in a distant band can pull a mark far out, and the centre too.", "The shares of the highest filled and the lowest empty state are means over any states that are degenerate with them. Those within 0.3 eV can differ, since a flatter band nearby can outweigh that state.", "These states are calculated without spin–orbit coupling, which would split W 5d.", "The remaining notes are on the crystal's structure and ground state.", "In a wide-gap oxide of Ti, V, Nb, Ta, Mo or W, the gap in r²SCAN is typically 0 to 15% below the measured edge of absorption, by our tests."], "caution": "Some of these results are doubtful; see the notes after them.", "structure": {"cell": {"a": 12.377, "b": 6.088, "c": 7.536, "beta": 115.78}, "sites": [["K", "4i", 0.0084, 0, 0.2337], ["K", "4i", 0.3448, 0, 0.2528], ["W", "4i", 0.3244, 0, 0.774], ["O", "4i", 0.1674, 0, 0.6158], ["O", "4i", 0.4125, 0, 0.6394], ["O", "8j", 0.1424, 0.2615, 0.0749]], "relaxed_in": "r²SCAN", "starting_structure": "a measured one from the Crystallography Open Database"}, "values": {"filled_shells": {"K 3p": {"electrons_per_atom": 6.0, "centre_eV": -10.99, "lower_mark_eV": -11.1, "upper_mark_eV": -10.9}, "W 5d": {"electrons_per_atom": 3.2, "centre_eV": -3.07, "lower_mark_eV": -3.4, "upper_mark_eV": -2.8}, "O 2p": {"electrons_per_atom": 4.9, "centre_eV": -1.52, "lower_mark_eV": -3.2, "upper_mark_eV": -0.3}}, "shares_within_0.3_eV_of_the_valence_band_top_percent": {"O 2p": 98, "the rest": 2}, "shares_within_0.3_eV_of_the_conduction_band_bottom_percent": {"W 5d": 25, "O 2p": 14, "the rest": 61}, "shares_of_the_highest_filled_state_percent": {"O 2p": 99, "the rest": 1}, "shares_of_the_lowest_empty_state_percent": {"W 5d": 2, "O 2p": 1, "the rest": 97}}, "ground_state": {"method": "r²SCAN", "program": "our DFT code", "energy_above_hull_meV_per_atom": 0, "magnetic_order": "none"}, "notes_on_the_results": {"notes": ["The highest energy at which K 3p holds most of the states is −10.81 eV, and the next band begins 7.30 eV above that.", "The rest of the states lies in shells that aren't named, such as most elements' outer s, or in no orbital, as between the atoms. At the conduction-band bottom it is so large that the named shells are a poor description. Most metals' empty p shells aren't projected on, so their neighbours' counts and shares take in part of that weight."]}, "run_times": {"this_property": ["Our DFT code, r²SCAN single point with density of states (14 atoms, 100 k-points, 968-point k-mesh for the density of states): 24 s on 16 vCPUs (AMD EPYC)."]}}